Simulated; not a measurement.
{"film": "RuSi", "face": "CsCl-type RuSi(110)", "precursor": "RuCp2", "co_reactants": ["SiHCl3", "H2"], "abbreviations": {"CpH": "cyclopentadiene, C5H6", "Cp": "cyclopentadienyl, C5H5"}, "about": "A calculated cycle of thermal atomic layer deposition (ALD), in growth on one face of the film itself, so it says nothing of nucleation on another material. Its values are calculated, and use a measurement only where they say so. The precursor and the process may never have been tried, and volatility wasn't calculated. * marks an adsorbed species, (g) a gas and (s) a solid. Formulas show which atoms are joined, and no multiple bonds.", "caveat": "In rev-vdW-DF2's tests of this slab with Cl, CO and an adatom, a finer k-mesh than the energies' moved an energy of adsorption by up to 0.03 eV (1.5%), a wider cell (where the site was the same) by 0.02 eV (1.1%), and more held layers by 0.04 eV (2.2%), where the percentages are of those energies' mean size. The film is taken to be this form of the crystal, though it may grow in another, or be amorphous.", "series": ["Thermal ALD on CsCl-type RuSi(110) with SiHCl3 and then H2, in which the metal's precursor changes", "Thermal ALD on CsCl-type RuSi(110) from RuCp2, in which the co-reactant changes", "Thermal ALD from RuCp2 and SiHCl3 and then H2, in which the film or its face changes"], "conditions": "RuCp2 at 10 Pa for 2 s, then SiHCl3 at 100 Pa for 10 s, then H2 at 100 Pa for 10 s, each followed by 5 s in vacuum.", "method": {"slab": "The slab was cut from the crystal at rev-vdW-DF2's lattice (a = 2.931 Å), and is 6.3 Å thick, with its lowest 50% of atoms held and Ru and Si outermost. In rev-vdW-DF2 it had the lowest surface energy of 8 endings of 5 low-index faces that aren't polar, each in its smallest cell, at chemical potentials midway between those of the film's equilibria with its two neighbouring solids.", "dft": "Plane-wave PAW DFT in our DFT code. Each adsorbed fragment and each step was calculated alone on a slab about 11 to 14 Å wide. Learned potentials proposed poses and paths, and rev-vdW-DF2 gave the structures and the adsorbates' harmonic vibrations. r²SCAN+rVV10, optB88-vdW and RPBE are single points on those. optB88-vdW is close kin to rev-vdW-DF2, so their agreement shows little. RPBE has no dispersion, and can leave a molecule unbound on those structures, which acts as a false barrier to its landing, so its kinetics means little for bulky precursors.", "network": "The steps were listed by rule: the loss of each ligand, the scissions of small fragments, chosen transfers of H and of ligands, and the ways to volatile products. A step outside that list may be faster. A metal complex or silane that any of our cycles doses is taken only in the pose in which it lands, even where a step makes it on the face. Some have a form that is lower by 0.2 to about 2 eV, so such a step can be far too slow. A larger ligand breaks down only by the one or two routes that a rough search with the learned potential PET-MAD found easiest, and takes H in one order. That choice matters: for one Ru precursor, adding other cycles' carbon fragments cut the growth 7 to 600 times, and the precursor's own deposition thousands of times.", "rates": "Harmonic transition-state theory, on the adsorbates' own modes less a saddle's lowest, with those under 50 cm⁻¹ raised to that, and ideal gases with their full entropy. There's no tunnelling, and equivalent paths count once. Diffusion and a molecule's landing in its adsorbed state are assumed to have no barrier. An atom joins or leaves a solid, with no barrier, as a bare adatom. On a flat face a lone one usually lies well above the solid, so the last ligand may leave more easily at a real step or island. A metal atom can also do so with one of the face's O, as at a kink, and in a further run with one halogen. Either can give etching, which may or may not be real. Where DFT's layers of a compound film's own elements, or of Al or Zn, gather into islands, atoms also pass straight between those and the solids, which can speed etching as well as growth, though a step's values are a lone adatom's. Other atoms first have to leave theirs.", "simulation": "Our own mean-field rate equations, with 15 sites a nm² and nothing fitted to measurements, ran from the clean face for up to 100 cycles. Residues can go on building up for thousands, so even a growth that isn't marked as still changing may later fall, or stop. By-products never return, one with a metal, Si or B but no C or H leaves no faster than its vapour pressure in that functional allows (where it isn't also a reactant, and the calculated solids and 100 Pa of O2 can make it up; RPBE's is often many powers of ten above the others', and can give false etching), and the face keeps its structure. In a cycle, residues stay on top and block the face, and a solid that their chemical potentials favour is only noted. The precursor was also run by itself, on the steps that all its cycles on this face share, and once more with its metal's carbides, nitrides, oxides and phosphides free to grow and one atomic layer of the film within reach. Any carbon of its own can also become graphite, with no barrier, in a third such run, and in no other. In those three its own O, and its N except on a nitride, are crowded as its other fragments are. No other solid has a surface of its own, so the model can miss the growth of an oxide that ends a real window. The cycles ended sooner only where they repeated exactly, or were very slow to integrate. Any others are marked as still changing if their deposit varied by over 5% plus 0.005 atoms a nm² in the last 30, unless they swing. A swing's mean can depend on the time steps. The metal and each calculated compound of the film's two elements can grow, with no barrier to nucleation or to mixing, though a bare metal atom reaches a compound only through its pure solid, and one atomic layer of the earlier film can react in each cycle, or in the whole of a reactant's run by itself. Many windows rest on that depth. Si or B that nothing takes up stays adsorbed, so its dose limits itself by assumption. Bare foreign adatoms that are under 1e-20 a site name no solid, unless the face also holds islands of them, or bare carbon chains. A gas whose solids weren't calculated is assumed to have another halide's vapour pressure: RuCl3 takes RuI3's. In rev-vdW-DF2 at 300 °C, 37 pairs of one metal's like chlorides, bromides and iodides, of which at least one was under 100 Pa, differed by a mean 0.8 powers of ten (6% of the free energy of vaporisation), and Mo's and Rh's fluorides by up to 4.", "crowding": "A fragment's binding weakens as in DFT's layers of it, or of one with the same two or more atoms other than H, and steeply beyond the densest, which a small cell can make too sharp for a large ligand. Any other, and NH3, is raised by the layer's spreading pressure times its van der Waals footprint, and if it's volatile by at most its binding. Any attraction in DFT's layers is left out, unless single atoms gather into islands. A gas with a calculated vapour pressure counts as volatile above 1e-4 Pa, a sharp switch that can itself start or stop the growth. Only this cycle's own layers lend their curves, so another cycle on this face may crowd the same fragment differently. A molecule that may lie on top of the layer takes almost no room, so one that evaporates slowly can pile up past a layer. A metal complex's saddle is raised as its reactants are, and any other by the mean of its two sides. There are no hydrogen bonds between unlike species, so NH3 and H2O are hindered too much. In 5678 of our rev-vdW-DF2 calculations of a fragment or a saddle in a layer of another, made after this rule was chosen, the mean rise was 0.52 eV, and 0.80 eV by this rule, whose mean error was 0.50 eV (77% of the rises' mean size). 40% of those layers were of O, CO, Cl or F, and 75% on pure metals. A full layer can jam, since a step's products need their whole size in it, which can give a false lack of growth. Growth can be very sensitive to those sizes: making one residue 7% smaller cut one cycle's a hundredfold, and giving fragments that differ only in H their own sizes, in place of one, moved some onsets by over 200 K, in several functionals alike. The model also assumes that H crowds only H, that bare metal atoms crowd only each other, that a co-reactant's own O, N, halogen, Si, B, Al or Zn species crowd only each other (but for O beside a halide or oxide precursor), and that all the rest crowd each other. In DFT's layers those groups do crowd each other. The assumption stands in for a real layer's defects and for reactions on top of it, so the groups' amounts can add up to more than a real face holds. One further run has a single group. Where a layer was calculated in two cells, and its lone fragment binds more strongly in the wider one than in the narrower, that gain is left out, as is any smaller repulsion."}, "checks_against_measurements": ["This model missed our pass mark against published processes (70% of each outcome right, and temperatures within 50 K, better than guessing their median and 75% in order). So did an earlier version, whose cases guided its changes. It ran at its own doses, on flat faces, and is fitted to no case, but wasn't built blind to any. Growth counted, self-limited or not, at any temperature that the paper tried, unless one foreign solid stayed favoured. The figures are rev-vdW-DF2's. Its new cases are too few for a pass. Of 6 processes that grew the metal, it grew it in 3, but all of those are just old cases with one more dose. In 6 that grew an oxide or a nitride, it grew no metal, but nothing else either. For 7 precursors, its temperatures of decomposition were a mean 219 K from the published ones (42% of the absolute temperature; +162 K with its sign), or 120 K (23%; +40 K) if their carbon can become graphite, against 85 K for guessing their median. Many of the published ones are only upper bounds, and one is disputed. On the old cases, which are no test of the changes, it grew the metal in 19 of the 24 that did (RPBE in 4, and rev-vdW-DF2 in 2 if every adsorbate crowds every other), and wrongly in 3 of the 11 that didn't. It was off by 78 K (16%; +58 K) in 18 lowest reported temperatures of growth, against 47 K for guessing, and by 267 K (50%; +255 K) in 8 of decomposition, or 126 K (24%; +37 K) with graphite, against 86 K. Temperatures outside 50 to 650 °C count as those ends, and without graphite 9 of the 15 precursors didn't decompose below 650 °C. Most of the processes that grew the metal burn the ligands of Ru, Rh or Ir, and none confirms the model's growth from a chloride, or of a silicide or an aluminide.", "Against the tabulated enthalpies of 26 whole reactions of 12 precursors (halides, carbonyls and RuO₄), for each molecule of precursor, the mean absolute error was 1.57 eV (47% of the mean size) in rev-vdW-DF2, 1.59 (47%) in r²SCAN+rVV10, 1.94 (57%) in optB88-vdW and 1.76 (52%) in RPBE. Every one was too far uphill in every method, so the methods' spread doesn't show this error. VASP repeated three of them in all but RPBE, and was a further 0.05 to 0.36 eV uphill (2% to 13% of the error). In rev-vdW-DF2, 93 differences between them of over 0.3 eV (5.1 on average) were 15% off, and 95% had the right sign. So rev-vdW-DF2 missed our pass mark (0.5 eV and 15%). For 3 that burn two precursors' ligands, the mean absolute error was 5.53 eV (8.9% of the mean size) in rev-vdW-DF2, 4.46 (7.1%) in r²SCAN+rVV10, 5.67 (9.1%) in optB88-vdW and 4.88 (7.8%) in RPBE. So rev-vdW-DF2 missed our pass mark (the same).", "Against 15 barriers of small molecules on Ru, Rh, Ir and NiAl, derived from measurements (three are those of functionals that match molecular beams, one of them RPBE), the mean absolute error was 0.41 eV (46% of the mean size) in rev-vdW-DF2, 0.50 (55%) in r²SCAN+rVV10, 0.35 (39%) in optB88-vdW and 0.16 (18%) in RPBE. On average rev-vdW-DF2 put the 7 from the gas 0.56 eV (77%) too low, the 5 splittings on the surface 0.29 eV (31%) too low and the 3 recombinations 0.28 eV (22%) too high. In rev-vdW-DF2, 29 differences between them of over 0.2 eV (0.87 on average) were 58% off, and 86% had the right sign. So rev-vdW-DF2 missed our pass mark (0.2 eV and 25%, with differences under 50% off and 85% right in sign). RPBE met it. Trends between faces are barely tested. No measured case had a halogen, a precursor or a large ligand, or was on Mo or a silicide.", "Against 9 binding energies of H, O and small molecules on Ru, Rh and Ir, derived from measurements, the mean absolute error was 0.33 eV (29% of the mean size) in rev-vdW-DF2, 0.49 (43%) in r²SCAN+rVV10, 0.33 (29%) in optB88-vdW and 0.29 (25%) in RPBE. In rev-vdW-DF2, all of them were too strong. RPBE's error is mostly that of NH₃ and two alkanes, which it binds too weakly or not at all. In rev-vdW-DF2, 7 differences between them of over 0.2 eV (0.61 on average) were 25% off, and 100% had the right sign. So rev-vdW-DF2 missed our pass mark (0.2 eV and 25%, with differences under 50% off and 85% right in sign). Trends between faces are barely tested. No measured case had a halogen, a precursor or a large ligand, or was on Mo or a compound."], "this_network": {"fragments": 74, "steps": {"with a saddle": 93, "with no saddle on their lowest proposed path": 1, "with an estimated top": 3, "dropped, since a fragment of theirs falls apart by itself": 1}, "layers": 14}, "how_steps_are_given": "Each functional's list is the reaction energy and the barrier (electronic, in eV), and log10 of the rate constant per second at 200, 300 and 400 °C. All are for the bare face, and count from reactants that lie apart, so crowding changes them. A rate is the constant times each reactant's coverage, and a landing's is for one site at its dose's pressure. The bonds and the prefactor are rev-vdW-DF2's, and the prefactor goes with the electronic barrier at 300 °C. The lists of fastest steps rank only scissions, chosen transfers and desorption, and not additions or most other reverse steps, which may be faster.", "cycle": {"simulation": "rev-vdW-DF2's at 375 °C", "outcome": "self-limited growth; a dose converts or removes nearly all of the main solid within reach, so the amounts may depend on that assumed depth", "its last cycle's balance for each Ru atom, to two figures, without traces but with side reactions, which an endless supply of gas can make huge": "RuCp2(g) + 680 SiHCl3(g) → 0.3 Ru2Si3(s) + 0.4 RuSi(s) + 180 SiCl4(g) + 0.33 CpH(g) + 500 SiCl2(g) + 3.2 C2H4(g) + 0.71 C2H2(g) + 170 H2(g) + 0.43 CH4(g) + 330 HCl(g)", "route": "One closed route along that cycle's net flows, for one unit of Ru2Si3. Others run beside it, so its net reaction needn't be the balance.", "net": {"reaction": "2 RuCp2(g) + 3 SiHCl3(g) + 13 H2(g) → Ru2Si3(s) + 10 C2H4(g) + 9 HCl(g)", "electronic energy, and free energy at 200, 300 and 400 °C with each gas at 1 bar, in eV": {"rev-vdW-DF2": [3.31, 2.15, 1.63, 1.15], "r²SCAN+rVV10": [3.42, 2.27, 1.74, 1.26], "optB88-vdW": [3.62, 2.46, 1.94, 1.46], "RPBE": [1.75, 0.6, 0.07, -0.41]}, "agreement": "The functionals agree on the sign at 300 °C, where they differ by up to 1.87 eV, or 139% of its mean size.", "by_other_methods": {"about": "Enthalpy at 298 K, partly from measurement. The gases and the solid's free atoms are in each method, in Gaussians, with rev-vdW-DF2's vibrations. The atoms condense by their elements' measured enthalpies of sublimation (CRC Handbook, 2000), and a compound forms from its elements in rev-vdW-DF2. It has no spin–orbit coupling, whose lowering of a heavy atom would put deposition further downhill. No rate or simulation uses it. Against the tabulated enthalpies of 12 reductions of gaseous halides and oxides by H₂, the mean absolute error was 0.46 eV (20% of the mean size) in ωB97M-V, 0.55 (23%) in ωB97M(2) and 0.35 (15%) in CCSD(T). So ωB97M-V missed our pass mark (0.5 eV and 15%). On the 26 reactions by which the slabs' methods were checked, the mean absolute error was 0.72 eV (21% of the mean size) in ωB97M-V, 0.85 (25%) in ωB97M(2) and 0.32 (9.4%) in CCSD(T). On the 3 that burn ligands, the mean absolute error was 1.68 eV (2.7% of the mean size) in ωB97M-V, 1.68 (2.7%) in ωB97M(2) and 0.32 (2.1%) in CCSD(T) (on the 1 that gave a value). No scored case had Rh or Ir.", "enthalpy_at_25_°C_eV": {"CCSD(T)": 3.99, "ωB97M-V": 3.85, "ωB97M(2)": 5.18}}}, "doses": [{"dose": "RuCp2", "sum": "2 Ru2Si3(s) + 2 RuCp2(g) → 6 RuSi(s) + 20/3 CHCHC* + 10/3 H2(g)", "steps": [{"step": "RuCp2(g) → RuCp2*", "times": "2", "rev-vdW-DF2": [-0.57, 0.0, 3.7, 3.7, 3.6], "r²SCAN+rVV10": [-0.71, 0.0, 3.7, 3.7, 3.6], "optB88-vdW": [-0.64, 0.0, 3.7, 3.7, 3.6], "RPBE": [0.42, 0.42, -4.5, -3.5, -2.7]}, {"step": "RuCp2* → Ru(cyclo[CCHCHCHCH])(Cp)* + H*", "times": "2", "rev-vdW-DF2": [-0.98, 0.32, 9.9, 10.3, 10.6], "r²SCAN+rVV10": [-0.97, 0.37, 9.4, 9.9, 10.2], "optB88-vdW": [-0.88, 0.39, 9.1, 9.6, 10.0], "RPBE": [0.08, 0.67, 6.2, 7.2, 8.0], "bonds_at_the_saddle": "C–H 1.57 Å", "log10_prefactor": 13.1}, {"step": "Ru(cyclo[CCHCHCHCH])(Cp)* → Ru(Cp)* + cyclo[CCHCHCHCH]*", "times": "2", "rev-vdW-DF2": [0.43, 1.12, 1.3, 3.3, 4.8], "r²SCAN+rVV10": [0.37, 1.12, 1.3, 3.4, 4.8], "optB88-vdW": [0.37, 1.09, 1.6, 3.6, 5.0], "RPBE": [0.26, 0.97, 2.9, 4.7, 5.9], "bonds_at_the_saddle": "Ru–C 3.26 Å", "log10_prefactor": 13.2}, {"step": "Ru(Cp)* → Ru(cyclo[CCHCHCHCH])* + H*", "times": "2", "rev-vdW-DF2": [0.67, 1.44, -1.7, 0.7, 2.4], "r²SCAN+rVV10": [0.72, 1.54, -2.8, -0.2, 1.6], "optB88-vdW": [0.79, 1.6, -3.4, -0.7, 1.2], "RPBE": [0.98, 1.73, -4.8, -1.9, 0.2], "bonds_at_the_saddle": "C–H 1.74 Å", "log10_prefactor": 13.3}, {"step": "Ru(cyclo[CCHCHCHCH])* → Ru* + cyclo[CCHCHCHCH]*", "times": "2", "note": "Its lowest proposed path only rose, with no saddle, so the barrier is a lower bound for that path.", "rev-vdW-DF2": [1.29, 1.74, -4.7, -1.5, 0.7], "r²SCAN+rVV10": [1.18, 1.79, -5.2, -1.9, 0.4], "optB88-vdW": [1.15, 1.6, -3.2, -0.3, 1.8], "RPBE": [1.38, 1.75, -4.8, -1.6, 0.7], "log10_prefactor": 13.8}, {"step": "cyclo[CCHCHCHCH]* → CHCHCHCHC*", "times": "4", "rev-vdW-DF2": [0.21, 1.29, -0.3, 2.0, 3.7], "r²SCAN+rVV10": [0.17, 1.36, -1.0, 1.5, 3.2], "optB88-vdW": [0.01, 1.35, -0.9, 1.6, 3.3], "RPBE": [0.22, 1.38, -1.2, 1.3, 3.1], "bonds_at_the_saddle": "C–C 2.08 Å", "log10_prefactor": 13.4}, {"step": "CHCHCHCHC* → CHCHCHC* + CH*", "times": "4", "rev-vdW-DF2": [0.71, 1.14, 1.1, 3.1, 4.6], "r²SCAN+rVV10": [0.69, 1.22, 0.2, 2.4, 3.9], "optB88-vdW": [0.98, 1.41, -1.8, 0.7, 2.5], "RPBE": [1.12, 1.35, -1.2, 1.2, 2.9], "bonds_at_the_saddle": "C–C 1.98 Å", "log10_prefactor": 13.1}, {"step": "CHCHCHC* → CHCHC* + CH*", "times": "4", "rev-vdW-DF2": [0.31, 1.54, -2.5, 0.2, 2.1], "r²SCAN+rVV10": [0.36, 1.6, -3.2, -0.3, 1.7], "optB88-vdW": [0.23, 1.63, -3.5, -0.6, 1.5], "RPBE": [0.34, 1.57, -2.8, 0.0, 1.9], "bonds_at_the_saddle": "C–C 2.14 Å", "log10_prefactor": 13.7}, {"step": "CH* → C* + H*", "times": "16/3", "rev-vdW-DF2": [0.42, 1.08, 3.0, 4.8, 6.1], "r²SCAN+rVV10": [0.34, 1.17, 2.0, 4.0, 5.4], "optB88-vdW": [0.44, 1.0, 3.9, 5.5, 6.7], "RPBE": [0.61, 1.19, 1.8, 3.8, 5.2], "bonds_at_the_saddle": "C–H 1.75 Å", "log10_prefactor": 14.3}, {"step": "2 C* → C2*", "times": "8/3", "note": "Its top isn't a converged saddle, but is held where a learned potential's was.", "rev-vdW-DF2": [-0.04, 0.5, 2.7, 4.3], "r²SCAN+rVV10": [0.17, 1.46, -2.1, 0.6, 2.5], "optB88-vdW": [-0.14, 1.2, 0.7, 2.9, 4.4], "RPBE": [-0.55, 1.02, 2.6, 4.4, 5.7], "log10_prefactor": 13.4}, {"step": "C2* + H* → CHC*", "times": "8/3", "rev-vdW-DF2": [-0.86, 0.71, 5.2, 6.5, 7.4], "r²SCAN+rVV10": [-0.96, 0.75, 4.8, 6.1, 7.1], "optB88-vdW": [-0.74, 0.66, 5.7, 6.9, 7.7], "RPBE": [-0.86, 0.74, 4.8, 6.2, 7.1], "bonds_at_the_saddle": "C–H 1.50 Å", "log10_prefactor": 12.7}, {"step": "CHC* + CH* → CHCHC*", "times": "8/3", "rev-vdW-DF2": [-0.96, 0.54, 6.8, 7.8, 8.5], "r²SCAN+rVV10": [-0.94, 0.56, 6.6, 7.6, 8.3], "optB88-vdW": [-1.07, 0.54, 6.8, 7.8, 8.5], "RPBE": [-1.08, 0.56, 6.6, 7.6, 8.3], "bonds_at_the_saddle": "C–C 2.09 Å", "log10_prefactor": 12.5}, {"step": "2 H* → H2*", "times": "10/3", "rev-vdW-DF2": [0.1, 0.2, 10.9, 11.2, 11.5], "r²SCAN+rVV10": [0.07, 0.17, 11.2, 11.5, 11.7], "optB88-vdW": [0.12, 0.24, 10.4, 10.8, 11.2], "RPBE": [0.05, 0.16, 11.3, 11.6, 11.8], "bonds_at_the_saddle": "H–H 1.32 Å", "log10_prefactor": 12.9}, {"step": "H2* → H2(g)", "times": "10/3", "rev-vdW-DF2": [0.35, 0.35, 11.5, 12.1, 12.4], "r²SCAN+rVV10": [0.48, 0.48, 10.1, 10.9, 11.4], "optB88-vdW": [0.26, 0.26, 12.5, 12.8, 13.1], "RPBE": [13.0, 13.1, 13.1], "log10_prefactor": 15.1}, {"step": "Ru* → Ru(s)", "times": "2", "reaction_energy_eV": {"rev-vdW-DF2": -1.86, "r²SCAN+rVV10": -1.65, "optB88-vdW": -1.77, "RPBE": -1.63}}, {"step": "Ru2Si3(s) → 2 RuSi(s) + Si*", "times": "3", "reaction_energy_eV": {"rev-vdW-DF2": 0.74, "r²SCAN+rVV10": 0.75, "optB88-vdW": 0.87, "RPBE": 0.83}}, {"step": "2/3 Ru(s) + Si* → 1/3 Ru2Si3(s)", "times": "3", "reaction_energy_eV": {"rev-vdW-DF2": -1.12, "r²SCAN+rVV10": -1.31, "optB88-vdW": -1.09, "RPBE": -1.26}}]}, {"dose": "SiHCl3", "sum": "3 SiHCl3(g) → 3 SiCl2* + 3 HCl(g)", "steps": [{"step": "SiHCl3(g) → SiHCl3*", "times": "3", "rev-vdW-DF2": [-0.39, 0.0, 4.8, 4.8, 4.6], "r²SCAN+rVV10": [-0.52, 0.0, 4.8, 4.8, 4.8], "optB88-vdW": [-0.43, 0.0, 4.8, 4.8, 4.8], "RPBE": [0.53, 0.53, -4.4, -3.2, -2.3]}, {"step": "SiHCl3* → SiCl3* + H*, with no saddle by assumption", "times": "3", "note": "Many starts of SiHCl3* fell apart as they relaxed on the learned potential PET-MAD, so the simulation lets it split and rejoin with no saddle, beside any path that has one. DFT didn't test that.", "reaction_energy_eV": {"rev-vdW-DF2": -1.3, "r²SCAN+rVV10": -1.28, "optB88-vdW": -1.22, "RPBE": -1.13}}, {"step": "SiCl3* → SiCl2* + Cl*", "times": "3", "rev-vdW-DF2": [0.38, 0.8, 4.7, 6.2, 7.2], "r²SCAN+rVV10": [0.47, 0.9, 3.7, 5.3, 6.5], "optB88-vdW": [0.44, 0.8, 4.7, 6.2, 7.3], "RPBE": [0.43, 0.81, 4.7, 6.2, 7.2], "bonds_at_the_saddle": "Si–Cl 4.38 Å", "log10_prefactor": 13.2}, {"step": "Cl* + H* → HCl*", "times": "3", "rev-vdW-DF2": [0.74, 0.8, 4.9, 6.3, 7.3], "r²SCAN+rVV10": [0.75, 0.88, 4.0, 5.6, 6.6], "optB88-vdW": [0.72, 0.8, 4.8, 6.2, 7.2], "RPBE": [0.59, 0.74, 5.5, 6.8, 7.7], "bonds_at_the_saddle": "Cl–H 1.51 Å", "log10_prefactor": 13.3}, {"step": "HCl* → HCl(g)", "times": "3", "rev-vdW-DF2": [0.25, 0.25, 11.9, 12.2, 12.4], "r²SCAN+rVV10": [0.33, 0.33, 11.1, 11.6, 11.9], "optB88-vdW": [0.25, 0.25, 11.9, 12.2, 12.4], "RPBE": [-0.18, 0.0, 13.0, 13.1, 13.1], "log10_prefactor": 14.5}]}, {"dose": "H2", "sum": "6 RuSi(s) + 3 SiCl2* + 20/3 CHCHC* + 49/3 H2(g) → 3 Ru2Si3(s) + 10 C2H4(g) + 6 HCl(g)", "steps": [{"step": "SiCl2* → SiCl* + Cl*", "times": "3", "rev-vdW-DF2": [0.42, 0.55, 6.7, 7.8, 8.5], "r²SCAN+rVV10": [0.42, 0.59, 6.4, 7.5, 8.2], "optB88-vdW": [0.49, 0.58, 6.4, 7.5, 8.2], "RPBE": [0.52, 0.65, 5.6, 6.9, 7.7], "bonds_at_the_saddle": "Si–Cl 2.58 Å", "log10_prefactor": 12.6}, {"step": "CHCHC* → CHC* + CH*", "times": "20/3", "rev-vdW-DF2": [0.96, 1.49, -1.6, 1.1, 2.9], "r²SCAN+rVV10": [0.94, 1.5, -1.7, 1.0, 2.9], "optB88-vdW": [1.07, 1.61, -2.8, 0.1, 2.1], "RPBE": [1.08, 1.64, -3.2, -0.2, 1.8], "bonds_at_the_saddle": "C–C 2.09 Å", "log10_prefactor": 14.2}, {"step": "H2(g) → H2*", "times": "49/3", "rev-vdW-DF2": [-0.35, 0.0, 5.8, 5.7, 5.7], "r²SCAN+rVV10": [-0.48, 0.0, 5.8, 5.7, 5.7], "optB88-vdW": [-0.26, 0.0, 5.8, 5.7, 5.7], "RPBE": [0.0, 4.9, 4.8, 4.8]}, {"step": "SiCl* → Cl* + Si*", "times": "3", "rev-vdW-DF2": [0.71, 0.82, 3.9, 5.4, 6.5], "r²SCAN+rVV10": [0.86, 0.99, 2.1, 4.0, 5.2], "optB88-vdW": [0.72, 0.79, 4.2, 5.7, 6.7], "RPBE": [1.0, 1.05, 1.4, 3.4, 4.7], "bonds_at_the_saddle": "Si–Cl 2.49 Å", "log10_prefactor": 12.6}, {"step": "2 RuSi(s) + Si* → Ru2Si3(s)", "times": "3", "reaction_energy_eV": {"rev-vdW-DF2": -0.74, "r²SCAN+rVV10": -0.75, "optB88-vdW": -0.87, "RPBE": -0.83}}, {"step": "H2* → 2 H*", "times": "49/3", "rev-vdW-DF2": [-0.1, 0.09, 12.7, 12.8, 12.8], "r²SCAN+rVV10": [-0.07, 0.09, 12.7, 12.8, 12.8], "optB88-vdW": [-0.12, 0.12, 12.4, 12.5, 12.6], "RPBE": [-0.05, 0.1, 12.6, 12.7, 12.8], "bonds_at_the_saddle": "H–H 1.32 Å", "log10_prefactor": 13.6}, {"step": "CHC* + H* → CH2C*", "times": "20/3", "rev-vdW-DF2": [-0.85, 0.59, 6.3, 7.4, 8.2], "r²SCAN+rVV10": [-0.84, 0.6, 6.2, 7.3, 8.1], "optB88-vdW": [-0.92, 0.62, 5.9, 7.1, 7.9], "RPBE": [-0.91, 0.6, 6.2, 7.3, 8.1], "bonds_at_the_saddle": "C–H 1.62 Å", "log10_prefactor": 12.6}, {"step": "CH2C* + H* → CH2CH*", "times": "20/3", "rev-vdW-DF2": [-0.04, 0.21, 10.4, 10.8, 11.1], "r²SCAN+rVV10": [-0.1, 0.21, 10.5, 10.9, 11.1], "optB88-vdW": [-0.03, 0.25, 10.0, 10.4, 10.8], "RPBE": [-0.08, 0.21, 10.4, 10.8, 11.1], "bonds_at_the_saddle": "C–H 1.62 Å", "log10_prefactor": 12.7}, {"step": "2 CH* → C2H2*", "times": "10/3", "rev-vdW-DF2": [-0.45, 0.74, 5.1, 6.5, 7.5], "r²SCAN+rVV10": [-0.54, 0.74, 5.1, 6.5, 7.5], "optB88-vdW": [-0.45, 0.76, 4.9, 6.3, 7.3], "RPBE": [-0.65, 0.67, 5.8, 7.1, 8.0], "bonds_at_the_saddle": "C–C 1.99 Å", "log10_prefactor": 13.0}, {"step": "C2H2* + H* → CH2CH*", "times": "10/3", "rev-vdW-DF2": [-0.51, 0.33, 9.3, 9.9, 10.4], "r²SCAN+rVV10": [-0.51, 0.42, 8.3, 9.1, 9.7], "optB88-vdW": [-0.5, 0.37, 8.8, 9.5, 10.0], "RPBE": [-0.54, 0.31, 9.5, 10.1, 10.5], "bonds_at_the_saddle": "C–H 1.63 Å", "log10_prefactor": 12.8}, {"step": "CH2CH* + H* → C2H4*", "times": "10", "rev-vdW-DF2": [-0.3, 0.6, 6.5, 7.6, 8.5], "r²SCAN+rVV10": [-0.23, 0.73, 5.0, 6.5, 7.5], "optB88-vdW": [-0.39, 0.62, 6.3, 7.5, 8.3], "RPBE": [-0.57, 0.48, 7.8, 8.7, 9.4], "bonds_at_the_saddle": "C–H 1.70 Å", "log10_prefactor": 12.9}, {"step": "C2H4* → C2H4(g)", "times": "10", "rev-vdW-DF2": [0.98, 0.98, 6.7, 8.3, 9.5], "r²SCAN+rVV10": [1.08, 1.08, 5.6, 7.4, 8.7], "optB88-vdW": [0.92, 0.92, 7.3, 8.8, 9.9], "RPBE": [0.29, 0.29, 13.0, 13.1, 13.1], "log10_prefactor": 17.0}, {"step": "Cl* + H* → HCl*", "times": "6", "values": "as above"}, {"step": "HCl* → HCl(g)", "times": "6", "values": "as above"}]}]}, "competing_reactions": {"fastest_steps_of_each_reactant_and_ligand": {"RuCp2*": [{"step": "RuCp2* → RuCp2(g)", "rev-vdW-DF2": [0.57, 0.57, 10.6, 11.5, 12.1], "r²SCAN+rVV10": [0.71, 0.71, 9.1, 10.2, 11.0], "optB88-vdW": [0.64, 0.64, 9.8, 10.8, 11.5], "RPBE": [-0.42, 0.0, 13.0, 13.1, 13.1], "log10_prefactor": 16.5}, {"step": "RuCp2* + H* → Ru(Cp)* + CpH*", "note": "Its top isn't a converged saddle, but is held where a learned potential's was.", "rev-vdW-DF2": [-1.2, 10.8, 11.0, 11.1], "r²SCAN+rVV10": [-1.22, 0.19, 10.1, 10.4, 10.7], "optB88-vdW": [-1.11, 0.08, 11.4, 11.5, 11.6], "RPBE": [-0.4, 0.08, 11.3, 11.4, 11.5], "log10_prefactor": 12.1}, {"step": "RuCp2* → Ru(cyclo[CCHCHCHCH])(Cp)* + H*", "values": "as above"}], "SiHCl3*": [{"step": "SiHCl3* → SiHCl3(g)", "rev-vdW-DF2": [0.39, 0.39, 12.4, 13.0, 13.1], "r²SCAN+rVV10": [0.52, 0.52, 11.0, 11.8, 12.3], "optB88-vdW": [0.43, 0.43, 12.1, 12.7, 13.0], "RPBE": [-0.53, 0.0, 13.0, 13.1, 13.1], "log10_prefactor": 16.4}, {"step": "SiHCl3* → SiCl3* + H*", "note": "Its top isn't a converged saddle, but is held where a learned potential's was.", "rev-vdW-DF2": [-1.3, 0.03, 11.9, 11.9, 12.0], "r²SCAN+rVV10": [-1.28, 0.07, 11.5, 11.6, 11.7], "optB88-vdW": [-1.22, 0.0, 12.2, 12.2, 12.2], "RPBE": [-1.13, 0.0, 13.0, 13.1, 13.1], "log10_prefactor": 12.2}, {"step": "SiHCl3* → SiHCl2* + Cl*", "note": "Its top is the highest of several saddles.", "rev-vdW-DF2": [-1.06, 0.62, 5.7, 6.9, 7.7], "r²SCAN+rVV10": [-1.02, 0.69, 5.0, 6.3, 7.2], "optB88-vdW": [-0.92, 0.66, 5.3, 6.5, 7.4], "RPBE": [-0.87, 0.96, 2.1, 3.9, 5.1], "bonds_at_the_saddle": "Cl–Si 2.15 Å", "log10_prefactor": 12.3}], "H2*": [{"step": "H2* → 2 H*", "values": "as above"}, {"step": "H2* → H2(g)", "values": "as above"}], "(Cp)*": [{"step": "(Cp)* → cyclo[CCHCHCHCH]* + H*", "rev-vdW-DF2": [0.36, 1.13, 3.2, 5.1, 6.5], "r²SCAN+rVV10": [0.33, 1.17, 2.9, 4.9, 6.2], "optB88-vdW": [0.3, 1.15, 3.1, 5.0, 6.4], "RPBE": [0.35, 1.02, 4.4, 6.1, 7.3], "bonds_at_the_saddle": "C–H 1.70 Å", "log10_prefactor": 15.1}]}, "the_precursor_alone": {"about": "One dose and purge of the precursor on the clean face at 400 °C, in rev-vdW-DF2's simulation.", "gases_given_off_less_taken_up_per_nm2": {"H2(g)": 3.0, "RuCp2(g)": -1.4, "C2H2(g)": 0.8}, "left_on_each_nm2": {"CHCHC*": 3.1, "C2*": 1.4, "CHC*": 0.11, "cyclo[CCHCHCHCH]*": 0.074}, "one_of_its_routes": "3 RuSi(s) + RuCp2(g) → Ru4Si3(s) + 2 CHCHC* + 3 H2(g) + 2 C2*", "steps": [{"step": "RuCp2(g) → RuCp2*", "values": "as above"}, {"step": "RuCp2* → Ru(cyclo[CCHCHCHCH])(Cp)* + H*", "values": "as above"}, {"step": "Ru(cyclo[CCHCHCHCH])(Cp)* → Ru(Cp)* + cyclo[CCHCHCHCH]*", "values": "as above"}, {"step": "Ru(Cp)* → Ru(cyclo[CCHCHCHCH])* + H*", "values": "as above"}, {"step": "Ru(cyclo[CCHCHCHCH])* → Ru* + cyclo[CCHCHCHCH]*", "values": "as above"}, {"step": "cyclo[CCHCHCHCH]* → CHCHCHCHC*", "times": "2", "values": "as above"}, {"step": "CHCHCHCHC* → CHCHCHC* + CH*", "times": "2", "values": "as above"}, {"step": "CHCHCHC* → CHCHC* + CH*", "times": "2", "values": "as above"}, {"step": "CH* → C* + H*", "times": "4", "values": "as above"}, {"step": "2 C* → C2*", "times": "2", "values": "as above"}, {"step": "2 H* → H2*", "times": "3", "values": "as above"}, {"step": "H2* → H2(g)", "times": "3", "values": "as above"}, {"step": "Ru* → Ru(s)", "values": "as above"}, {"step": "4 RuSi(s) → Ru4Si3(s) + Si*", "times": "3/4", "reaction_energy_eV": {"rev-vdW-DF2": 1.35, "r²SCAN+rVV10": 1.62, "optB88-vdW": 1.16, "RPBE": 1.5}}, {"step": "4/3 Ru(s) + Si* → 1/3 Ru4Si3(s)", "times": "3/4", "reaction_energy_eV": {"rev-vdW-DF2": -1.29, "r²SCAN+rVV10": -1.57, "RPBE": -1.47}}]}, "by_thermodynamics": {"about": "Each reactant's most favourable overall reaction by itself or with the film, whatever its rate, among the calculated solids and this network's gases, by rev-vdW-DF2's free energy at 300 °C.", "RuCp2": {"reaction": "RuCp2(g) → Ru(s) + 15/2 C(s) + 5/2 CH4(g)", "electronic energy, and free energy at 200, 300 and 400 °C with each gas at 1 bar, in eV": {"rev-vdW-DF2": [-4.56, -5.42, -5.58, -5.74], "r²SCAN+rVV10": [-4.64, -5.5, -5.66, -5.82], "optB88-vdW": [-4.73, -5.59, -5.76, -5.91], "RPBE": [-3.37, -4.23, -4.39, -4.54]}, "agreement": "The functionals agree on the sign at 300 °C, where they differ by up to 1.37 eV, or 26% of its mean size."}, "SiHCl3": {"reaction": "1/2 RuSi(s) + SiHCl3(g) → 1/4 Ru2Si3(s) + 3/4 SiCl4(g) + 1/2 H2(g)", "electronic energy, and free energy at 200, 300 and 400 °C with each gas at 1 bar, in eV": {"rev-vdW-DF2": [-0.15, -0.22, -0.23, -0.24], "r²SCAN+rVV10": [-0.12, -0.19, -0.2, -0.21], "optB88-vdW": [-0.15, -0.21, -0.22, -0.23], "RPBE": [-0.06, -0.14]}}, "H2": "none"}, "decomposition_in_the_gas": {"method": "Single points in Gaussian bases in our DFT code, on PBE0-D3(BJ) structures, for the single steps that a search with the learned potential OrbMol-v2 found likeliest. Saddles have transition-state theory's rates, and bonds that break without one a ceiling, from rejoining at every collision. The rates are for 10 Pa of the vapour in 100 Pa of N2, and are forward ones alone, so less is lost where the products rejoin. Surfaces, chains and routes of several steps aren't counted, and can be far faster. Against 5 measured rates of silanes' and aluminium alkyls' eliminations at high pressure, the rates were off by a mean factor of 18.1 in ωB97M-V, 19.8 in PBE0-D3(BJ) and 86.0 in r²SCAN-D4. As free-energy barriers, in ωB97M-V, 8 differences between them of over 0.2 eV (0.68 on average) were 29% off, and 100% had the right sign. So ωB97M-V missed our pass mark (tenfold, with differences under 50% off and 85% right in sign). No transition metal's rate was checked, nor the slowing at low pressure. These rates aren't in the simulation.", "RuCp2": {"fastest_at_400_°C": "RuCp2 → Ru(cyclo[CCHCHCHCH])Cp + H", "log10 of a ceiling on the calculated channels' forward rate per second at 200, 300 and 400 °C": {"ωB97M-V": [-35.8, -26.4, -19.7], "PBE0-D3(BJ)": [-33.4, -24.4, -18.0], "r²SCAN-D4": [-32.1, -23.3, -17.1], "ωB97M(2)": [-35.1, -25.8, -19.2], "CCSD(T)": [-34.8, -25.5, -19.0]}}, "SiHCl3": {"fastest_at_400_°C": "SiHCl3 → SiCl2 + HCl", "log10 of the calculated channels' forward rate per second at 200, 300 and 400 °C": {"ωB97M-V": [-18.0, -12.5, -8.6], "PBE0-D3(BJ)": [-16.2, -11.0, -7.4], "r²SCAN-D4": [-15.6, -10.5, -7.0], "ωB97M(2)": [-18.8, -13.1, -9.2], "CCSD(T)": [-18.4, -12.8, -8.9]}}, "H2": {"fastest_at_400_°C": "H2 → 2 H", "log10 of a ceiling on the calculated channels' forward rate per second at 200, 300 and 400 °C": {"ωB97M-V": [-39.8, -31.6, -25.8], "PBE0-D3(BJ)": [-38.0, -30.1, -24.5], "r²SCAN-D4": [-39.4, -31.3, -25.6], "ωB97M(2)": [-39.8, -31.6, -25.8], "CCSD(T)": [-40.2, -31.9, -26.1]}}}}, "simulated_growth": {"about": "Simulated every 25 °C. Growth is the metal's atoms a nm² in the last cycle, and counts from 0.15. It's unlimited, as in chemical vapour deposition, if it's over 30 or if a dose of the precursor by itself still deposits over a quarter as much after 200 to 1,900 s of it, on the shared steps, which lack any traps or routes that this cycle's add. That deposit may then still be changing, by tenfold or more. What one reactant deposits otherwise is named at about that share, and etching is a net loss of the metal. Such rates assume an endless supply of gas. Self-limited growth needn't be saturated, since the cycle may clear the residues that stop a reactant by itself. A window is where growth is self-limited, the metal's share of the deposit is within 9 at.% of the film's, the precursor doesn't go on depositing with its residues, and no foreign solid is named. One is named only if it's favoured at the end of every dose (in unlimited growth, of the precursor's), among the elements and the incomplete set of compounds, nearly all binary, that were calculated. The face also has to hold over one atom a nm² of each of its foreign elements, even if only in whole ligands, so a solid may be favoured within a window too. Of several, the one that gains most for each of its atoms is named, though another may be more stable. All four functionals put every checked deposition from a halide, a carbonyl or RuO4 too far uphill, by about half of its enthalpy's mean size, so a lack of growth, or etching, may be false even where they agree.", "doubt": "At 300, 375 to 400 and 550 to 650 °C in rev-vdW-DF2; 400 to 475 °C in r²SCAN+rVV10 the deposit's ratio of Si to Ru is over an eighth off 1, so some or all of it is another silicide or the metal, though it counts as RuSi. Any metal from the precursor by itself grows at this compound face's rates, though it would soon cover the face, so such growth may be false. The precursor's carbon has no sink in the model's main runs, so any that stays shuts the face, and limits the growth by assumption. A lack of deposition by the precursor alone, or a window's upper end, is therefore no sign that it's stable. In the other limit, if its carbon can also become graphite with no barrier, which may be too easy, the precursor alone first goes on depositing at 350 °C in rev-vdW-DF2. Only bare C atoms and chains become graphite, so any other fragments can jam the face, and delay that by over 100 K. In rev-vdW-DF2 at 375 °C more of the metal goes into Ru2Si3 than into RuSi. It counts as the film because the whole deposit is within 9 at.% of its composition. In rev-vdW-DF2 at 250 to 400 °C a dose converts or removes nearly all of the main solid in the one layer within reach, so with a deeper reach it might go on.", "rev-vdW-DF2": {"outcomes": {"50 to 150 °C": "no growth of RuSi", "175 to 200 °C": "no growth of RuSi, with solid SiC favoured", "225 °C": "no growth of RuSi", "250 °C": "no growth of RuSi; a dose converts or removes nearly all of the main solid within reach, so the amounts may depend on that assumed depth", "275 °C": "self-limited growth, off the film's composition, with solid SiC favoured; a dose converts or removes nearly all of the main solid within reach, so the amounts may depend on that assumed depth", "300 °C": "self-limited growth; a dose converts or removes nearly all of the main solid within reach, so the amounts may depend on that assumed depth", "325 to 350 °C": "self-limited growth, with solid C favoured; a dose converts or removes nearly all of the main solid within reach, so the amounts may depend on that assumed depth", "375 to 400 °C": "self-limited growth; a dose converts or removes nearly all of the main solid within reach, so the amounts may depend on that assumed depth", "425 to 550 °C": "self-limited growth", "575 to 625 °C": "self-limited growth; a dose converts or removes nearly all of the main solid within reach, so the amounts may depend on that assumed depth", "650 °C": "self-limited growth"}, "°C": [100, 150, 200, 250, 300, 350, 400], "Ru in a cycle": [0, 0, 0, 0.043, 0.75, 1.2, 1.4], "Si in a cycle": [0, 0, 0, 0.065, 1.1, 1.5, 1.8], "Ru from the precursor alone, with no sink for its carbon": [0, 0, 0, 0, 0.0097, 0, 0], "Ru from the precursor alone, if its residues can form solids, and its carbon graphite, with no barrier": [0, 0, 0, 0, 0.012, 0.63, 2.7], "C left in broken ligands by its first dose": [9.4, 9.4, 9.4, 9.4, 9.6, 10, 13], "at_250_°C_where_the_cycles_give_no_growth": {"left_on_each_nm2": {"Ru(cyclo[CCHCHCHCH])*": 1.6, "Ru(Cp)*": 1.4, "Si*": 0.23}, "most_limiting_step": "Ru(cyclo[CCHCHCHCH])* → Ru* + cyclo[CCHCHCHCH]*, in the dose and purge of SiHCl3. Its barrier on the bare face is 1.74 eV. Made ten times faster both ways, it raises the growth a few cycles later from 0.043 to 0.33, the most of 21 tried that pile up no residue. Over the last 20 of 200 more cycles the mean growth is 0.33 with that haste, and 0.043 without. It makes a bare adatom, which real growth may not need."}}, "r²SCAN+rVV10": {"outcomes": {"50 to 150 °C": "no growth of RuSi", "175 to 275 °C": "no growth of RuSi, with solid SiC favoured", "300 °C": "self-limited growth, off the film's composition, with solid SiC favoured", "325 to 375 °C": "self-limited growth, with solid SiC favoured; a dose converts or removes nearly all of the main solid within reach, so the amounts may depend on that assumed depth", "400 to 450 °C": "self-limited growth; a dose converts or removes nearly all of the main solid within reach, so the amounts may depend on that assumed depth", "475 to 650 °C": "self-limited growth"}, "°C": [100, 150, 200, 250, 300, 350, 400], "Ru in a cycle": [0, 0, 0, 0, 0.28, 1.0, 1.4], "Si in a cycle": [0, 0, 0, 0.0066, 0.42, 1.3, 1.9], "Ru from the precursor alone, with no sink for its carbon": [0, 0, 0, 0, 0, 0.025, 0], "Ru from the precursor alone, if its residues can form solids, and its carbon graphite, with no barrier": [0, 0, 0, 0, 0, 0.071, 1.9], "C left in broken ligands by its first dose": [9.1, 9.4, 9.4, 9.4, 9.5, 9.7, 12], "at_275_°C_where_the_cycles_give_no_growth": {"left_on_each_nm2": {"Si*": 3.4, "Ru(Cp)*": 2.2, "Ru(cyclo[CCHCHCHCH])*": 0.76, "SiCl*": 0.072}, "most_limiting_step": "Ru(cyclo[CCHCHCHCH])* → Ru* + cyclo[CCHCHCHCH]*, in the dose and purge of SiHCl3. Its barrier on the bare face is 1.79 eV. Made ten times faster both ways, it raises the growth a few cycles later from 0.043 to 0.3, the most of 21 tried that pile up no residue. Over the last 20 of 200 more cycles the mean growth is 0.3 with that haste, and 0.043 without. It makes a bare adatom, which real growth may not need."}}, "optB88-vdW": {"outcomes": {"50 to 100 °C": "no growth of RuSi", "125 to 225 °C": "no growth of RuSi, with solid SiC favoured", "250 °C": "no growth of RuSi, with solid C favoured; a dose converts or removes nearly all of the main solid within reach, so the amounts may depend on that assumed depth", "275 to 350 °C": "self-limited growth, with solid C favoured; a dose converts or removes nearly all of the main solid within reach, so the amounts may depend on that assumed depth", "375 to 650 °C": "self-limited growth, off the film's composition"}, "°C": [100, 150, 200, 250, 300, 350, 400], "Ru in a cycle": [0, 0, 0, 0.12, 0.94, 1.1, 1.3], "Si in a cycle": [0, 0, 0, 0.17, 0.99, 1.0, 0.46], "Ru from the precursor alone, with no sink for its carbon": [0, 0, 0, 0, 0.0057, 0.0062, 0], "Ru from the precursor alone, if its residues can form solids, and its carbon graphite, with no barrier": [0, 0, 0, 0, 0.0072, 0.2, 1.9], "still_changing_in_the_last_cycle": "100 °C", "C left in broken ligands by its first dose": [9.2, 9.4, 9.4, 9.6, 11, 12], "at_250_°C_where_the_cycles_give_no_growth": {"left_on_each_nm2": {"Ru(Cp)*": 2.8, "Ru(cyclo[CCHCHCHCH])*": 0.14}, "most_limiting_step": "Ru(cyclo[CCHCHCHCH])* → Ru* + cyclo[CCHCHCHCH]*, in the dose and purge of SiHCl3. Its barrier on the bare face is 1.60 eV. Made ten times faster both ways, it raises the growth a few cycles later from 0.12 to 0.41, the most of 19 tried that pile up no residue. Over the last 20 of 200 more cycles the mean growth is 0.41 with that haste, and 0.12 without. It makes a bare adatom, which real growth may not need."}}, "RPBE": {"outcomes": {"50 to 650 °C": "no growth of RuSi"}, "°C": [100, 150, 200, 250, 300, 350, 400], "Ru in a cycle": [0, 0, 0, 0, 0, 0, 0], "Si in a cycle": [0, 0, 0, 0, 0, -0.03, -0.1], "Ru from the precursor alone, with no sink for its carbon": [0, 0, 0, 0, 0, 0, 0], "Ru from the precursor alone, if its residues can form solids, and its carbon graphite, with no barrier": [0, 0, 0, 0, 0, 0, 0], "still_changing_in_the_last_cycle": "425 °C", "where_the_film_loses_almost_only_Si,_which_can't_last": "325 to 400 °C", "C left in broken ligands by its first dose": [0, 0, 0, 0, 0, 0, 0], "at_400_°C_where_the_cycles_give_no_growth": {"left_on_each_nm2": {}, "most_limiting_step": "RuCp2* → Ru(cyclo[CCHCHCHCH])(Cp)* + H*, in the dose and purge of RuCp2. Its barrier on the bare face is 0.67 eV. Made ten times faster both ways, it raises the growth a few cycles later from 2.9e-07 to 3.7e-06, the most of 28 tried that pile up no residue. Over the last 20 of 200 more cycles the mean growth is 3.8e-06 with that haste, and 3.8e-07 without."}}, "rev-vdW-DF2, if every adsorbate crowds every other": {"50 to 275 °C": "no growth of RuSi", "300 to 325 °C": "no growth of RuSi; a dose converts or removes nearly all of the main solid within reach, so the amounts may depend on that assumed depth", "350 °C": "self-limited growth; a dose converts or removes nearly all of the main solid within reach, so the amounts may depend on that assumed depth", "375 to 525 °C": "self-limited growth", "550 °C": "self-limited growth; the precursor by itself deposits more if its residues can form RuC (which is unstable to its elements at 300 °C, and so stands for an impure film)", "575 to 625 °C": "self-limited growth; a dose converts or removes nearly all of the main solid within reach, so the amounts may depend on that assumed depth; the precursor by itself deposits more if its residues can form RuC (which is unstable to its elements at 300 °C, and so stands for an impure film)", "650 °C": "self-limited growth; the precursor by itself deposits more if its residues can form RuC (which is unstable to its elements at 300 °C, and so stands for an impure film)"}, "rev-vdW-DF2, if a metal atom can join or leave the film with one halogen, as at a kink": {"50 to 150 °C": "no growth of RuSi", "175 to 200 °C": "no growth of RuSi, with solid SiC favoured", "225 °C": "no growth of RuSi", "250 °C": "no growth of RuSi; a dose converts or removes nearly all of the main solid within reach, so the amounts may depend on that assumed depth", "275 °C": "self-limited growth, off the film's composition, with solid SiC favoured; a dose converts or removes nearly all of the main solid within reach, so the amounts may depend on that assumed depth", "300 °C": "self-limited growth; a dose converts or removes nearly all of the main solid within reach, so the amounts may depend on that assumed depth", "325 to 350 °C": "self-limited growth, with solid C favoured; a dose converts or removes nearly all of the main solid within reach, so the amounts may depend on that assumed depth", "375 to 400 °C": "self-limited growth; a dose converts or removes nearly all of the main solid within reach, so the amounts may depend on that assumed depth", "425 to 550 °C": "self-limited growth", "575 to 625 °C": "self-limited growth; a dose converts or removes nearly all of the main solid within reach, so the amounts may depend on that assumed depth", "650 °C": "self-limited growth"}}, "one_simulated_cycle": {"about": "Cycle 8 of rev-vdW-DF2's simulation at 375 °C, on each nm². Only the largest amounts are given.", "doses": [{"dose": "RuCp2", "gases_given_off_less_taken_up": {"H2(g)": 1.9, "RuCp2(g)": -1.5, "C2H2(g)": 0.12}, "left_after_its_purge": {"CHCHC*": 2.3, "Ru(cyclo[CCHCHCHCH])(Cp)*": 0.51, "cyclo[CCHCHCHCH]*": 0.35, "C2*": 0.34}, "change_in_solids": {"RuSi(s)": 2.8, "Ru2Si3(s)": -0.93}}, {"dose": "SiHCl3", "gases_given_off_less_taken_up": {"SiHCl3(g)": -980, "SiCl2(g)": 720, "HCl(g)": 470, "H2(g)": 260, "SiCl4(g)": 250, "C2H2(g)": 0.9, "CpH(g)": 0.094}, "left_after_its_purge": {"CHCHC*": 2.4, "C2*": 1.5, "SiCl3*": 1.4, "Cl*": 0.77, "SiCl2*": 0.6, "cyclo[CCHCHCHCH]*": 0.28}, "change_in_solids": {"RuSi(s)": 1.9, "Ru2Si3(s)": -0.7}}, {"dose": "H2", "gases_given_off_less_taken_up": {"H2(g)": -12, "HCl(g)": 6.4, "C2H4(g)": 4.7, "CH4(g)": 0.62, "CpH(g)": 0.38, "C2H2(g)": 0.014}, "left_after_its_purge": {"C*": 0.075}, "change_in_solids": {"RuSi(s)": -4.1, "Ru2Si3(s)": 2.1}}]}, "simulated_window_up_to_400_°C": {"rev-vdW-DF2": "300 and 375 to 400 °C", "r²SCAN+rVV10": "400 °C", "optB88-vdW": "none", "RPBE": "none", "agreement": "The functionals disagree on whether there is one.", "rev-vdW-DF2, if every adsorbate crowds every other": "350 to 400 °C", "rev-vdW-DF2, if a metal atom can join or leave the film with one halogen, as at a kink": "300 and 375 to 400 °C", "what the precursor's own deposition leaves of each window if its carbon can also become graphite with no barrier": {"rev-vdW-DF2": "300 °C", "r²SCAN+rVV10": "none"}, "caveat": "Within rev-vdW-DF2's window, a long dose of the precursor by itself favours solid C. It might go on decomposing on that solid, which the model can't show, so a real window may end far lower.", "solids_within_a_cycle": "At 375 °C rev-vdW-DF2 favours solid C after RuCp2, by 1.13 eV an atom; and C after SiHCl3, by 0.97 eV an atom. The model keeps such atoms on top, for another dose to remove, so a real film may be less pure, or that solid.", "self-limited growth, without the window's other conditions": {"rev-vdW-DF2": "275 to 400 °C", "r²SCAN+rVV10": "300 to 400 °C", "optB88-vdW": "275 to 400 °C", "RPBE": "none"}}}